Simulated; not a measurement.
{"series": "Ions by the loss of Et from AsEtₙ, in the gas", "what_changes": "the number of Et ligands, n", "about": "These values are gathered from the members' own records, and the series may have further members that aren't given here. A pair of members is compared in the methods that have both. The methods disagree on it if two put it in opposite orders, each by more than any stated margin, and it's otherwise too close to tell if one is within that margin. Signs are counted likewise. A percentage is null where the mean size is within the margin. Agreement between methods doesn't show that they're right.", "quantities": [{"quantity": "the threshold at 0 K of dissociative attachment, with the electron on what is lost, in eV", "methods_and_checks": ["A threshold is the least energy that an electron has to bring for the parts at rest, with no barrier or resonance calculated, and a negative one means that the step gives out energy. Single points in PySCF, in a triple-zeta basis with diffuse functions (quadruple zeta for CCSD(T)), on ωB97X-D3(BJ) structures, with a shared spin–orbit shift and, unless the value is vertical, zero-point energy. A member may never have been made. Each ion has the lowest form that any start reached. Other isomers weren't searched for, and may lie lower. Thresholds of attachment aren't checked against measurements."], "members": [{"member": "e⁻ + AsEt → As + C2H5⁻", "ωB97M-V": 2.5, "PBE0-D3(BJ)": 2.65, "r²SCAN-D4": 2.61, "B2GP-PLYP-D3(BJ)": 2.54, "CCSD(T)": 2.37}, {"member": "e⁻ + AsEt2 → AsEt + C2H5⁻", "ωB97M-V": 2.68, "PBE0-D3(BJ)": 2.78, "r²SCAN-D4": 2.7, "B2GP-PLYP-D3(BJ)": 2.71, "CCSD(T)": 2.62}, {"member": "e⁻ + AsEt3 → AsEt2 + C2H5⁻", "ωB97M-V": 2.87, "PBE0-D3(BJ)": 2.94, "r²SCAN-D4": 2.82, "B2GP-PLYP-D3(BJ)": 2.93, "CCSD(T)": 2.89}], "agreement": {"margin": 0.05, "all methods": {"on_each_member's_sign": {"agree": 3, "disagree": 0}, "on_each_pair's_order": {"agree": 3, "disagree": 0}}, "PBE0-D3(BJ) against ωB97M-V": {"on_each_member's_sign": {"agree": 3, "disagree": 0}, "on_each_pair's_order": {"agree": 3, "disagree": 0}, "mean_difference": 0.107, "mean_absolute_difference_as_percent_of_the_mean_size": 4.0, "mean_absolute_difference_in_changes_between_members_as_percent_of_their_mean_size": 21.6}, "r²SCAN-D4 against ωB97M-V": {"on_each_member's_sign": {"agree": 3, "disagree": 0}, "on_each_pair's_order": {"agree": 3, "disagree": 0}, "mean_difference": 0.0267, "mean_absolute_difference_as_percent_of_the_mean_size": 2.2, "mean_absolute_difference_in_changes_between_members_as_percent_of_their_mean_size": 43.2}, "B2GP-PLYP-D3(BJ) against ωB97M-V": {"on_each_member's_sign": {"agree": 3, "disagree": 0}, "on_each_pair's_order": {"agree": 3, "disagree": 0}, "mean_difference": 0.0433, "mean_absolute_difference_as_percent_of_the_mean_size": 1.6, "mean_absolute_difference_in_changes_between_members_as_percent_of_their_mean_size": 8.1}, "CCSD(T) against ωB97M-V": {"on_each_member's_sign": {"agree": 3, "disagree": 0}, "on_each_pair's_order": {"agree": 3, "disagree": 0}, "mean_difference": -0.0567, "mean_absolute_difference_as_percent_of_the_mean_size": 2.6, "mean_absolute_difference_in_changes_between_members_as_percent_of_their_mean_size": 40.5}}}, {"quantity": "the threshold at 0 K of dissociative ionisation, in eV", "methods_and_checks": ["A threshold is the least energy that an electron has to bring for the parts at rest, with no barrier or resonance calculated, and a negative one means that the step gives out energy. Single points in PySCF, in a triple-zeta basis with diffuse functions (quadruple zeta for CCSD(T)), on ωB97X-D3(BJ) structures, with a shared spin–orbit shift and, unless the value is vertical, zero-point energy. A member may never have been made. Each ion has the lowest form that any start reached. Other isomers weren't searched for, and may lie lower. The check that follows covers only the members that are marked as within it. On 16 measured thresholds of dissociative ionisation (of halomethanes, three hydrides and three carbonyls), ωB97M-V is off by a mean of 0.25 eV (2.1%), which passes the limit of 3% that was set beforehand, as do its trends."], "members": [{"member": "e⁻ + AsEt → As⁺ + C2H5 + 2 e⁻", "note": "One determinant may give only part of the spin–orbit lowering of the free As⁺, so thresholds that produce it may be too high.", "ωB97M-V": 11.87, "PBE0-D3(BJ)": 12.09, "r²SCAN-D4": 12.14, "B2GP-PLYP-D3(BJ)": 11.88, "CCSD(T)": 11.94}, {"member": "e⁻ + AsEt2 → AsEt⁺ + C2H5 + 2 e⁻", "ωB97M-V": 10.77, "PBE0-D3(BJ)": 10.83, "r²SCAN-D4": 10.78, "B2GP-PLYP-D3(BJ)": 10.78, "CCSD(T)": 10.89}, {"member": "e⁻ + AsEt3 → AsEt2⁺ + C2H5 + 2 e⁻", "ωB97M-V": 9.98, "PBE0-D3(BJ)": 9.92, "r²SCAN-D4": 9.82, "B2GP-PLYP-D3(BJ)": 10.02, "CCSD(T)": 10.13}], "agreement": {"margin": 0.05, "all methods": {"on_each_member's_sign": {"agree": 3, "disagree": 0}, "on_each_pair's_order": {"agree": 3, "disagree": 0}}, "PBE0-D3(BJ) against ωB97M-V": {"on_each_member's_sign": {"agree": 3, "disagree": 0}, "on_each_pair's_order": {"agree": 3, "disagree": 0}, "mean_difference": 0.0733, "mean_absolute_difference_as_percent_of_the_mean_size": 1.0, "mean_absolute_difference_in_changes_between_members_as_percent_of_their_mean_size": 14.8}, "r²SCAN-D4 against ωB97M-V": {"on_each_member's_sign": {"agree": 3, "disagree": 0}, "on_each_pair's_order": {"agree": 3, "disagree": 0}, "mean_difference": 0.04, "mean_absolute_difference_as_percent_of_the_mean_size": 1.3, "mean_absolute_difference_in_changes_between_members_as_percent_of_their_mean_size": 22.8}, "B2GP-PLYP-D3(BJ) against ωB97M-V": {"on_each_member's_sign": {"agree": 3, "disagree": 0}, "on_each_pair's_order": {"agree": 3, "disagree": 0}, "mean_difference": 0.02, "mean_absolute_difference_as_percent_of_the_mean_size": 0.2, "mean_absolute_difference_in_changes_between_members_as_percent_of_their_mean_size": 1.6}, "CCSD(T) against ωB97M-V": {"on_each_member's_sign": {"agree": 3, "disagree": 0}, "on_each_pair's_order": {"agree": 3, "disagree": 0}, "mean_difference": 0.113, "mean_absolute_difference_as_percent_of_the_mean_size": 1.0, "mean_absolute_difference_in_changes_between_members_as_percent_of_their_mean_size": 4.2}}}, {"quantity": "the threshold at 0 K of dissociative attachment, with the electron on what remains, in eV", "methods_and_checks": ["A threshold is the least energy that an electron has to bring for the parts at rest, with no barrier or resonance calculated, and a negative one means that the step gives out energy. Single points in PySCF, in a triple-zeta basis with diffuse functions (quadruple zeta for CCSD(T)), on ωB97X-D3(BJ) structures, with a shared spin–orbit shift and, unless the value is vertical, zero-point energy. A member may never have been made. Each ion has the lowest form that any start reached. Other isomers weren't searched for, and may lie lower. Thresholds of attachment aren't checked against measurements."], "members": [{"member": "e⁻ + AsEt → As⁻ + C2H5", "ωB97M-V": 1.46, "PBE0-D3(BJ)": 1.48, "r²SCAN-D4": 1.32, "B2GP-PLYP-D3(BJ)": 1.49, "CCSD(T)": 1.43}, {"member": "e⁻ + AsEt2 → AsEt⁻ + C2H5", "ωB97M-V": 1.64, "PBE0-D3(BJ)": 1.64, "r²SCAN-D4": 1.47, "B2GP-PLYP-D3(BJ)": 1.63, "CCSD(T)": 1.59}, {"member": "e⁻ + AsEt3 → AsEt2⁻ + C2H5", "ωB97M-V": 1.83, "PBE0-D3(BJ)": 1.82, "r²SCAN-D4": 1.64, "B2GP-PLYP-D3(BJ)": 1.83, "CCSD(T)": 1.78}], "agreement": {"margin": 0.05, "all methods": {"on_each_member's_sign": {"agree": 3, "disagree": 0}, "on_each_pair's_order": {"agree": 3, "disagree": 0}}, "PBE0-D3(BJ) against ωB97M-V": {"on_each_member's_sign": {"agree": 3, "disagree": 0}, "on_each_pair's_order": {"agree": 3, "disagree": 0}, "mean_difference": 0.00333, "mean_absolute_difference_as_percent_of_the_mean_size": 0.6, "mean_absolute_difference_in_changes_between_members_as_percent_of_their_mean_size": 8.1}, "r²SCAN-D4 against ωB97M-V": {"on_each_member's_sign": {"agree": 3, "disagree": 0}, "on_each_pair's_order": {"agree": 3, "disagree": 0}, "mean_difference": -0.167, "mean_absolute_difference_as_percent_of_the_mean_size": 10.1, "mean_absolute_difference_in_changes_between_members_as_percent_of_their_mean_size": 13.5}, "B2GP-PLYP-D3(BJ) against ωB97M-V": {"on_each_member's_sign": {"agree": 3, "disagree": 0}, "on_each_pair's_order": {"agree": 3, "disagree": 0}, "mean_difference": 0.00667, "mean_absolute_difference_as_percent_of_the_mean_size": 0.8, "mean_absolute_difference_in_changes_between_members_as_percent_of_their_mean_size": 10.8}, "CCSD(T) against ωB97M-V": {"on_each_member's_sign": {"agree": 3, "disagree": 0}, "on_each_pair's_order": {"agree": 3, "disagree": 0}, "mean_difference": -0.0433, "mean_absolute_difference_as_percent_of_the_mean_size": 2.6, "mean_absolute_difference_in_changes_between_members_as_percent_of_their_mean_size": 5.4}}}]}